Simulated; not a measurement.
{"formula": "Sr2N", "space_group": "R-3m", "property": "Bader charges", "method": {"name": "r²SCAN+rVV10, with Bader's analysis of the density", "program": "our DFT code", "known_error": "In our tests on over 100 crystals, our DFT code's and VASP's mean charges of an element differed by 0.01 e in the median, and by about 0.3 e at most, in perchlorates, where our DFT code's match a calculation with all the electrons."}, "notes": ["A Bader charge is not an oxidation state: in a salt it's usually smaller, and in an alloy it also counts how the atoms share the space.", "Our own script averages the atoms' charges, and gives any maximum of the density on a bond between two like atoms of a non-metal or metalloid to those atoms.", "Electrons between the atoms, as in an electride, count as an atom's unless the density has a maximum there."], "structure": {"cell": {"a": 3.818, "c": 20.895}, "sites": [["Sr", "6c", 0, 0, 0.2681], ["N", "3a", 0, 0, 0]], "relaxed_in": "r²SCAN+rVV10", "starting_structure": "a calculated one from the Materials Project"}, "values": {"mean_charges_e": {"Sr": 1.0, "N": -2.01}, "mean_basin_volumes_Å3": {"Sr": 32.8, "N": 22.3}}, "ground_state": {"method": "r²SCAN+rVV10", "program": "our DFT code", "energy_above_hull_meV_per_atom": 0, "magnetic_order": "none"}, "run_times": {"this_property": ["Our DFT code, r²SCAN+rVV10 single point with Bader charges (3 atoms, 2,916 k-points): 10 s on 4 vCPUs (AMD EPYC)."]}}